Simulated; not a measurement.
{"formula": "C13H9Cl2NO3S", "space_group": "P-1", "property": "band gap", "method": {"name": "HSE06, without phonons or spin–orbit coupling, but for the values that name the coupling", "program": "dft", "known_error": "In our tests on crystals of molecules or rare-gas atoms, HSE06's gap was 2 to 4.6 eV narrower than our G₀W₀'s and 3.8 narrower than one measured band gap, though 0.3 above one edge of absorption."}, "notes": ["HSE06's band edges were sought on its k-mesh, at points where the ground state's bands lie at or near their edges, and where its own levels pointed to a narrower gap. So a place that symmetry doesn't fix is usually taken from those bands, and is only rough.", "Coordinates of k are in the reciprocal axes of the conventional cell."], "structure": {"cell": {"a": 6.22, "b": 10.296, "c": 10.804, "alpha": 79.46, "beta": 73.33, "gamma": 84.61}, "sites": [["C", "2i", 0.0081, 0.1727, 0.0219], ["C", "2i", -0.008, 0.5173, 0.7349], ["C", "2i", 0.0032, 0.3947, 0.8319], ["C", "2i", 0.1538, 0.7018, 0.1429], ["C", "2i", 0.151, 0.8126, 0.0483], ["C", "2i", 0.1638, 0.2685, 0.9988], ["C", "2i", 0.16, 0.3791, 0.9039], ["C", "2i", 0.1678, 0.8939, 0.5946], ["C", "2i", 0.2347, 0.9888, 0.6504], ["C", "2i", 0.2961, 0.7767, 0.5803], ["C", "2i", 0.4265, 0.9611, 0.694], ["C", "2i", 0.447, 0.1568, 0.3182], ["C", "2i", 0.4889, 0.7504, 0.623], ["H", "2i", 0.0107, 0.0862, 0.0956], ["H", "2i", 0.0172, 0.9097, 0.5619], ["H", "2i", 0.1394, 0.0818, 0.6606], ["H", "2i", 0.2773, 0.688, 0.1979], ["H", "2i", 0.2733, 0.8874, 0.0286], ["H", "2i", 0.2857, 0.2604, 0.0543], ["H", "2i", 0.2969, 0.4569, 0.6133], ["H", "2i", 0.3, 0.1774, 0.2823], ["H", "2i", 0.4112, 0.341, 0.3875], ["O", "2i", 0.015, 0.7066, 0.4696], ["O", "2i", 0.1571, 0.3976, 0.2463], ["O", "2i", 0.4079, 0.6157, 0.4084], ["N", "2i", 0.1654, 0.5252, 0.6208], ["S", "2i", 0.2156, 0.6587, 0.5058], ["Cl", "2i", 0.3485, 0.501, 0.879], ["Cl", "2i", 0.5106, 0.0763, 0.7671]], "relaxed_in": "r²SCAN+rVV10", "starting_structure": "a measured one from the Crystallography Open Database"}, "values": {"band_gap_eV": 4.53, "gap_type": "indirect", "valence_top_at": "zone-boundary point k = (0, 0.5, 0.5)", "conduction_bottom_at": "zone-boundary point k = (0.5, 0, 0)", "least_direct_gap_eV": 4.6, "least_direct_gap_at": "near k = (0.14, 0.48, 0.5)", "band_gap_with_spin_orbit_eV": 4.53}, "ground_state": {"method": "r²SCAN+rVV10", "program": "dft", "energy_above_hull_meV_per_atom": 297, "band_gap_eV": 3.7, "magnetic_order": "none"}, "notes_on_the_results": {"notes": ["Spin–orbit coupling doesn't change the gap in r²SCAN on this structure, and so is taken not to change HSE06's.", "The remaining notes are on the crystal's structure and ground state.", "Its volume ends 6% smaller than in the measured structure from which it began. The calculation leaves out thermal and zero-point expansion."]}, "run_times": {"this_property": ["HSE06 single point with band energies (58 atoms, 12 k-points, bands at 8 k-points): 45 s on 32 vCPUs (Intel Xeon).", "r²SCAN single point, 2 runs (58 atoms): 17 s (16 k-points) and 33 s (72 k-points) on 16 vCPUs (Intel Xeon).", "r²SCAN single point with band energies, 3 runs (58 atoms, 16 k-points): from 13 s (bands at 15 k-points) to 53 s (bands at 90 k-points) on 16 vCPUs (Intel Xeon), summing to 1.8 min.", "r²SCAN+SOC single point with band energies (58 atoms, 16 k-points, with a search for the band edges over many further k-points): 59 s on 16 vCPUs (Intel Xeon).", "Together these used 82 vCPU-minutes.", "Of these, the runs added for a study of the band edges with spin–orbit coupling (methods run: r²SCAN, r²SCAN+SOC) used 58 vCPU-minutes.", "A calculation may also rest on runs that weren't added for it."]}}